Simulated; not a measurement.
{"formula": "NaCePu2Se4", "space_group": "P2/m", "property": "magnetic ground state among collinear orders", "method": {"name": "r²SCAN+rVV10", "program": "dft", "known_error": "On compounds of Ce, Yb and the actinides in our tests, it told rightly whether a magnet has a net moment or is an antiferromagnet in 29 of 41, and gave moments to 30 of 43 that have no magnetic order."}, "notes": ["The moments are spins alone, and a site's is that within a sphere whose radius is about 0.4 of its atom's shortest bond.", "A label such as Pu1 counts that element's sites, in the structure's order.", "The values with spin–orbit coupling rest on a further run, with no atom moved and the spins started along c. All the others leave it out. A small change in Ce's spin doesn't show that the coupling matters little.", "r²SCAN leaves the 4f electron of trivalent Ce at the Fermi level, which can make an insulator a metal. A partly filled 4f shell has several states in r²SCAN, and a calculation can end in one that is up to 0.1 eV per atom above the lowest.", "A partly filled 5f shell has several states in r²SCAN, and a calculation can end in one that is up to 0.1 eV per atom above the lowest, with another gap and another ranking of the magnetic orders. In our tests, r²SCAN's volumes for metals with moments on plutonium ran from 6% too small to 10% too large.", "The moments on plutonium are the spins alone, without the orbital moment, which opposes the spin and is usually as large or larger. The real moments on plutonium, and their order, may be quite different, and in many such metals they vanish. With five 5f electrons plutonium's real moment is about 1 μB at most, and with six it is zero, so a larger spin here doesn't mean a larger real moment.", "The fillings of the 5f orbitals in these states weren't compared, so some of the difference between them may not be a coupling of the spins.", "DFT can miss strong correlation in the 5f bands of plutonium, so the real states at the Fermi level may be quite different.", "r²SCAN+rVV10 can give a metal moments that are too large, or that the real one lacks, and can choose the wrong order.", "The moment on Ce is the spin alone, without the orbital moment, which opposes the spin and is usually larger."], "caution": "Some of these results are doubtful; see the notes after them.", "structure": {"cell": {"a": 7.205, "b": 4.185, "c": 7.358, "beta": 109.13}, "sites": [["Na", "1a", 0, 0, 0], ["Ce", "1e", 0.5, 0.5, 0], ["Pu", "1f", 0, 0.5, 0.5], ["Pu", "1g", 0.5, 0, 0.5], ["Se", "2m", 0.2466, 0, 0.7476], ["Se", "2n", 0.251, 0.5, 0.2525]], "relaxed_in": "r²SCAN+rVV10", "starting_structure": "a calculated one from the Alexandria database"}, "values": {"magnetic_order": "antiferromagnetic", "kind_of_order_is_decided_in_this_method": true, "net_moment_μB_per_formula_unit": 0.0, "site_moments_μB": {"Ce": [1.04, -1.04], "Pu1": [5.16, -5.16], "Pu2": [5.12, -5.12], "Se1": [0.04, -0.04], "Se2": [0.05, -0.05]}, "with_spin_orbit": {"sizes_of_spin_moments_μB": {"Ce": 1.04, "Pu": 4.92}}, "without_it_on_the_same_k_points": {"sizes_of_spin_moments_μB": {"Ce": 1.04, "Pu": 5.14}}, "list_of_orders": [{"order": "the ground state's order (spins opposed in none of the Pu1–Pu2 pairs at 4.17 Å, none of the Pu1–Pu1 pairs at 4.17 Å and all at 7.38 Å)", "energy_meV_per_magnetic_atom": -72}, {"order": "parallel spins with another filling of the orbitals", "energy_meV_per_magnetic_atom": -44}, {"order": "spins opposed in half of the Pu1–Pu2 pairs at 4.17 Å, none of the Pu1–Pu1 pairs at 4.17 Å and none at 7.38 Å", "energy_meV_per_magnetic_atom": -27}, {"order": "spins opposed in all of the Pu1–Pu2 pairs at 4.17 Å, none of the Pu1–Pu1 pairs at 4.17 Å and none at 7.38 Å", "energy_meV_per_magnetic_atom": -0.8}, {"order": "parallel spins", "energy_meV_per_magnetic_atom": 0}]}, "ground_state": {"method": "r²SCAN+rVV10", "program": "dft", "energy_above_hull_meV_per_atom": 15}, "notes_on_the_results": {"notes": ["By their coarse meshes of k-points, the list's energies can be several meV off.", "Pu spins are parallel out to 7.24 Å, and opposed in all of the Pu1–Pu2 pairs at 7.36 Å and in all of the Pu1–Pu1 pairs at 7.36 Å. Ce spins are parallel out to 7.20 Å, and opposed in all of the Ce–Ce pairs at 7.36 Å and in none at 8.33 Å. The spins form (001) layers 3.5 Å apart, two up and two down.", "This is the lowest state found from 16 collinear starts. The list's distances and energies, per Ce or Pu atom, are from rougher runs with fewer k-points, on the structure relaxed from parallel spins. With the two compared states relaxed and with the full k-points, this state lies 29 meV per Ce or Pu atom below the state that is the list's zero. The list leaves out further states, from −25 up."]}}